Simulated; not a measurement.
{"formula": "Cs3AcBi2O6", "space_group": "P-3m1", "property": "band gap", "method": {"name": "HSE06, without phonons or spin–orbit coupling, but for the values that name the coupling", "program": "dft", "known_error": "In our tests on 150 semiconductors to which it gave 1 to 4 eV, HSE06 missed the measured gap by 0.3 eV on average, and was up to about 1 eV too narrow in ionic ones."}, "notes": ["HSE06's band edges were sought on its k-mesh, at points where the ground state's bands lie at or near their edges, and where its own levels pointed to a narrower gap. So a place that symmetry doesn't fix is usually taken from those bands, and is only rough.", "The change that spin–orbit coupling makes to the gap is from HSE06 made self-consistent with it.", "In our tests on 16 gaps under 4 eV, HSE06 with the coupling was 0.2 eV narrower than measured on average, and it can be 1 eV narrower in an ionic crystal.", "Coordinates of k are in the reciprocal axes of the conventional cell."], "values": {"band_gap_eV": 3.94, "gap_type": "indirect", "valence_top_at": "L", "conduction_bottom_at": "K", "least_direct_gap_eV": 4.16, "least_direct_gap_at": "near k = (0.16, 0.33, 0.36)", "band_gap_with_spin_orbit_eV": 3.86, "least_direct_gap_with_spin_orbit_eV": 3.91}, "structure": {"cell": {"a": 6.536, "c": 7.849}, "sites": [["Cs", "1a", 0, 0, 0], ["Cs", "2d", "1/3", "2/3", 0.3496], ["Bi", "2d", "1/3", "2/3", 0.8179], ["Ac", "1b", 0, 0, 0.5], ["O", "6i", 0.1761, 0.8239, 0.6888]], "relaxed_in": "r²SCAN+rVV10", "starting_structure": "a calculated one from the Alexandria database"}, "ground_state": {"method": "r²SCAN+rVV10", "program": "dft", "energy_above_hull_meV_per_atom": 0, "band_gap_eV": 3.21, "band_gap_with_spin_orbit_eV": 3.11, "magnetic_order": "none"}, "run_times": {"this_property": ["HSE06 single point with band energies, 2 runs (12 atoms, 18 k-points): 12 s (bands at 2 k-points) and 23 s (bands at 5 k-points) on 16 vCPUs.", "HSE06+SOC single point with band energies (12 atoms, 18 k-points, bands at 2 k-points): 6.5 min on 32 vCPUs (Intel Xeon).", "Together these used 3.6 vCPU-hours."]}}